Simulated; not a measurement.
{"formula": "Ba2SrGa2As4", "space_group": "C2/m", "property": "lattice thermal conductivity", "of": {"temperature_K": 300}, "method": {"name": "the phonons' Boltzmann equation with three-phonon, four-phonon and isotope scattering, and wave-like tunnelling between branches, on forces from r²SCAN+rVV10", "program": "The DFT code, phono3py 4.13 and FourPhonon 1.3, with our own scripts for the force constants", "known_error": "In our test of r²SCAN near 300 K on 44 crystals that are bonded in three dimensions, it lay typically 13% above single crystals' measured values and 50% above polycrystals', and one in ten was off by a factor of 2."}, "notes": ["Ba and Sr are ordered here on sites with like surroundings, over which a real sample may mix them at random. The conductivity is the ordered model's. Scattering by disorder is left out, so the disordered alloy's may be several times lower, above all where it mixes unlike masses.", "The conductivity is a mean over directions, for the perfect lattice as it is at 0 K, whether or not that survives to this temperature.", "The force constants were fitted to the forces in 158 randomly displaced supercells, without the long-range forces of Born charges, for which the crystal's gap in r²SCAN+rVV10 is too narrow.", "The strongest bonds set the cubic forces' share, which says little of a loosely held atom.", "The carriers' medians are weighted by the heat that each mode carries, and that of the free path needn't be the product of the other two. These medians follow whichever modes still carry the heat, so more scattering can raise them.", "The carriers' speed along a direction is only its part that way, and the figures that name no direction are of the mean.", "Branches are counted from the lowest at each wavevector.", "The phonons' mesh has 1,350 wavevectors, and a listed mode's share of the heat is that of all its equivalent wavevectors together. The modes nearest Γ also stand for the longer waves that the mesh misses, so their shares, and those of the lowest frequencies, depend on the mesh.", "Tunnelling between branches is in the conductivity, and is left out of the shares of the heat and of the medians.", "An element's sites are numbered in the order in which the structure lists them.", "Wavevectors q are in the reciprocal axes of the conventional cell."], "caution": "The crystal's structure or ground state is in some doubt; see the notes after the results.", "structure": {"cell": {"a": 16.206, "b": 4.212, "c": 7.814, "beta": 110.04}, "sites": [["Ba", "4i", 0.1275, 0, 0.5511], ["Sr", "2a", 0, 0, 0], ["Ga", "4i", 0.3325, 0, 0.0261], ["As", "4i", 0.2122, 0, 0.1787], ["As", "4i", 0.4736, 0, 0.2663]], "relaxed_in": "r²SCAN+rVV10", "starting_structure": "a calculated one from the Alexandria database"}, "values": {"conductivity_W_per_m_K": 1.9, "conductivity_by_axis_W_per_m_K": {"a": 1.5, "b": 2.7, "c": 1.3}, "principal_conductivities_W_per_m_K": [1.2, 1.6, 2.7], "isotopically_pure_conductivity_W_per_m_K": 1.9, "conductivity_in_100_nm_grains_W_per_m_K": 1.4, "conductivity_by_axis_within_one_100_nm_grain_W_per_m_K": {"a": 1.1, "b": 2.2, "c": 0.91}, "frequency_below_which_heat_is_carried_in_100_nm_grains_cm-1": {"50%": 48, "90%": 105}, "percent_of_heat_by_the_lowest_three_branches_in_100_nm_grains": 63, "lattice_thermal_diffusivity_mm2_per_s": 1.3, "isochoric_heat_capacity_MJ_per_m3_K": 1.44, "heat_carriers": {"median_free_path_nm": 20, "median_speed_km_per_s": 1.9, "median_lifetime_ps": 9.9, "percent_of_heat_capacity_that_carries_half_the_heat": 1.4}, "heat_carriers_along_the_best_direction": {"median_speed_km_per_s": 1.3, "median_lifetime_ps": 7.6, "percent_of_heat_capacity_that_carries_half_the_heat": 2.0}, "heat_carriers_along_the_worst_direction": {"median_speed_km_per_s": 1.4, "median_lifetime_ps": 12, "percent_of_heat_capacity_that_carries_half_the_heat": 0.49}, "frequency_below_which_heat_is_carried_cm-1": {"50%": 41, "90%": 96}, "percent_of_heat_by_frequency_cm-1": {"0 to 20": 17, "20 to 40": 32, "40 to 60": 23, "60 to 80": 13, "80 to 100": 7, "100 to 120": 3, "120 to 140": 1, "over 140": 4}, "percent_of_heat_by_branch": {"1": 20, "2": 25, "3": 26, "4": 4, "5": 4, "6": 3, "7 to 27": 18}, "modes_that_carry_the_most_heat": [{"branch": 3, "at": "q = (0, 1/15, 0)", "equivalent_wavevectors": 2, "frequency_cm-1": 21, "speed_km_per_s": 3.9, "lifetime_ps": 57, "percent_of_heat": 2.6}, {"branch": 3, "at": "q = (0, 0, 1/9)", "equivalent_wavevectors": 2, "frequency_cm-1": 19, "speed_km_per_s": 3.8, "lifetime_ps": 56, "percent_of_heat": 2.1}, {"branch": 3, "at": "q = (1/5, 1/15, 0)", "equivalent_wavevectors": 4, "frequency_cm-1": 27, "speed_km_per_s": 3.8, "lifetime_ps": 27, "percent_of_heat": 1.8}, {"branch": 3, "at": "q = (1/5, 1/15, −1/9)", "equivalent_wavevectors": 4, "frequency_cm-1": 28, "speed_km_per_s": 3.7, "lifetime_ps": 23, "percent_of_heat": 1.4}, {"branch": 3, "at": "q = (1/5, 0, 0)", "equivalent_wavevectors": 2, "frequency_cm-1": 18, "speed_km_per_s": 3.9, "lifetime_ps": 39, "percent_of_heat": 1.3}, {"branch": 3, "at": "q = (0, 1/15, 1/9)", "equivalent_wavevectors": 4, "frequency_cm-1": 27, "speed_km_per_s": 3.5, "lifetime_ps": 20, "percent_of_heat": 1.1}, {"branch": 2, "at": "q = (1/5, 0, −1/9)", "equivalent_wavevectors": 2, "frequency_cm-1": 12, "speed_km_per_s": 2.2, "lifetime_ps": 83, "percent_of_heat": 1.1}, {"branch": 1, "at": "q = (0, 1/15, 1/9)", "equivalent_wavevectors": 4, "frequency_cm-1": 15, "speed_km_per_s": 2.0, "lifetime_ps": 52, "percent_of_heat": 1.0}], "heat_capacity_weighted_anharmonic_linewidth_percent_of_frequency": 1.8, "cubic_forces_at_classical_thermal_displacements_percent_of_harmonic": 21, "four_phonon_percent_of_heat_carrying_phonons_scattering": 6, "tunnelling_percent_of_conductivity": 6}, "ground_state": {"method": "r²SCAN+rVV10", "program": "dft", "energy_above_hull_meV_per_atom": 20, "magnetic_order": "none"}, "notes_on_the_results": {"notes": ["The direction of the lowest principal value lies 5° from c.", "The conductivity would be 6% higher without four-phonon scattering, and 2% lower in the relaxation-time approximation.", "Our own correction for the longest sound waves, which phono3py's mesh samples poorly, gives 9% of the conductivity.", "The grains' walls are taken to scatter every phonon. The conductivity in grains includes 0.11 W/(m K) of tunnelling, which was calculated again with the walls' scattering added to the modes' widths. The values by axis within one grain include tunnelling.", "Tunnelling isn't calculated again for the mean values without four-phonon scattering and with one isotope of each element, but is held at 0.11 W/(m K).", "By the fitted force constants, the lowest optical mode at Γ is 60 cm⁻¹, with 32% of its kinetic energy on As (25% on As1), 29% on Ba, 22% on Ga and 16% on Sr; and the lowest mode of the waves that double the cell, at q = (0, 0, 1/2), is 29 cm⁻¹, moving the atoms mostly along b, with 38% of its kinetic energy on As (24% on As1 and 15% on As2), 26% on Ba, 23% on Ga and 13% on Sr. Under 40 cm⁻¹ the fit can be off by tens of cm⁻¹, and can hide a weak instability. A mode can be low because its atoms are heavy, so these shares needn't show which atom is held most loosely.", "A separate calculation of its harmonic spectrum, by frozen waves, found no imaginary mode at its own wavevectors.", "The remaining notes are on the crystal's structure and ground state.", "In r²SCAN+rVV10, a gap as narrow as this crystal's is often half the real one, or less."]}, "run_times": {"this_property": ["Drawing of randomly displaced supercells: 1 s on 4 vCPUs (AMD EPYC).", "r²SCAN+rVV10 single point, 162 runs: from 20 s (36 atoms, 18 k-points) to 83 s (45 atoms, 36 k-points) on 16 vCPUs (Intel Xeon), summing to 1.8 h.", "phono3py and FourPhonon, phonon Boltzmann transport with three-phonon scattering and randomly sampled four-phonon processes, after a fit of force constants to given forces (9 atoms, 1,350 three-phonon q-points): 5.4 min on 16 vCPUs (AMD EPYC).", "Together these used 31 vCPU-hours."]}}